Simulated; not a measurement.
{"material": "amorphous Hf₀.₈La₀.₂O₁.₉ on Ge", "family": "amorphous oxides melted in DFT on cubic channels", "design": {"channel": "Ge", "host": "Hf", "guest": "La", "share": 0.2, "nitrogen": 0}, "what": "one periodic stack of amorphous Hf₀.₈La₀.₂O₁.₉ and Ge(001), with two interfaces", "formula": "Hf32La8Ge88O92", "method": "A stack is periodic, with two abrupt interfaces on Ge(001), and has no native oxide, interlayer, hydrogen or fixed charge. The insulator has just enough extra anions to take the electrons of the faces' cut bonds. The insulator was first melted and quenched between the faces by the learned potential PET-MAD. It was melted again by Langevin dynamics in r²SCAN (420 eV, Γ point, steps of 3 fs, every mass set to 25 u), for 3.6 ps at 4500 K, and cooled over 8.1 ps. The channel was held as the potential had left it, and its outer three planes were freed below 1100 K. Then r²SCAN relaxed it for up to about eight steps at one k-point, with the channel's inner planes held, and lined up the two sides by the potentials at their atoms. The insulator's edges are medians over 6 cells of the glass alone, which PET-MAD quenched and r²SCAN relaxed. They are from PBE0 with 1/ε∞ of exact exchange, in one snapshot of PET-MAD's zero-point and 300 K vibrations. The channel's edges are HSE06's at r²SCAN's lattice, with the valence edge raised as spin–orbit coupling raises r²SCAN's. The code is our DFT code, but for the channel's lattice and spin–orbit shift and the glass's ε∞, which are VASP's.", "check_against_measurements": {"summary": "This method failed its check, on eight pairs whose measured values were already known, all by internal photoemission in one group. The insulator's conduction edge over the channel's valence edge was 0.46 eV off about its mean miss (root mean square), where 0.35 was asked. The same stacks gave about 0.6 without the DFT melt, and one value for every pair would give 0.22. The edge lay 0.4 eV too low on silicon, on average, with ZrO₂'s 0.9 eV too low, and 0.4 eV too high on Ge and GaAs. Barriers for holes weren't scored. The channel's gap, which the barrier for electrons subtracts, is unchecked, as are the density, the permittivity and the bonds.", "properties": {}}, "caveats": ["The channel's faces keep much of the shape that the potential gave them. In trials, about three quarters of silicon's bonds to the insulator outlasted the DFT melt, and a third of Ge's and GaAs's. A silica-rich glass may melt only in part, as half or more of a silica layer's bonds outlasted it too.", "A stack has a gap if r²SCAN gives it over 0.3 eV at its one k-point. The others are averaged in, and the mean is unsound if they are the majority.", "By our own rule, a cell is partly crystallised if its cations' strongest Bragg peak is over half a perfect crystal's. Glassy ones have 0.15 to 0.4 of it, and some lie between.", "The hybrid's gaps of these glasses can miss those of real films by about 2 eV either way. Silica's is 9.9 eV against a measured 8.9 (Afanas'ev and Stesmans, 2000)."], "against_photoemission": "This very pair wasn't compared. In the check's HfO₂ on Ge, the insulator's conduction edge over the channel's valence edge is 0.55 eV above one group's measured value, and the barrier for holes is within 0.1 eV of what follows from that group's gap of the insulator. This design may miss by another amount.", "this_stack": {"electron_barrier_ev": 2.775, "hole_barrier_ev": 2.827, "r2scan_gap_at_one_k_point_ev": 0.408}, "mean_of_all_stacks": {"electron_barrier_ev": 2.827, "hole_barrier_ev": 2.778, "percent_with_a_gap": 75.0}, "partly_crystallised": false, "strongest_bragg_peak_of_the_cations": 0.263, "mean_atom_of_the_channel_faces": {"bonds_to_insulator_anions": 1.938, "bonds_to_insulator_cations": 0.0, "bonds_along_the_face": 0.0, "share_with_under_four_bonds": 0.125}, "largest_force_left_ev_angstrom": 0.083, "without_the_dft_melt": {"electron_barrier_ev": 2.798, "hole_barrier_ev": 2.81}, "share_of_face_bonds_that_outlasted_the_dft_melt": 0.44, "share_of_insulator_bonds_that_outlasted_it": 0.1, "oxygen_oxygen_bonds": 0, "structure_from_learned_potential": {"lattice_angstrom": [[11.361, 0.0, 0.0], [0.0, 11.361, 0.0], [0.0, 0.0, 30.951]], "sites_fractional": [["Ge", 0.0308, 0.0015, 0.453], ["Ge", 0.2111, 0.242, 0.4655], ["Ge", 0.0039, 0.5372, 0.4603], ["Ge", 0.2384, 0.7249, 0.46], ["Ge", 0.5071, 0.0037, 0.4713], ["Ge", 0.7406, 0.2113, 0.4631], ["Ge", 0.5414, 0.5262, 0.4645], ["Ge", 0.7231, 0.7612, 0.4458], ["Ge", 0.115, 0.3849, 0.4166], ["Ge", 0.3751, 0.1316, 0.4219], ["Ge", 0.1454, 0.8693, 0.4089], ["Ge", 0.3834, 0.6127, 0.4162], ["Ge", 0.6405, 0.3742, 0.4189], ["Ge", 0.8762, 0.1131, 0.4123], ["Ge", 0.5969, 0.8929, 0.4068], ["Ge", 0.872, 0.6376, 0.4104], ["Ge", 0.9975, 0.2515, 0.3691], ["Ge", 0.2607, 0.0103, 0.3681], ["Ge", 0.0042, 0.7543, 0.3663], ["Ge", 0.2492, 0.4967, 0.3693], ["Ge", 0.501, 0.2545, 0.3723], ["Ge", 0.7475, 0.9977, 0.3657], ["Ge", 0.4914, 0.7454, 0.3664], ["Ge", 0.753, 0.4997, 0.3682], ["Ge", 0.125, 0.125, 0.3212], ["Ge", 0.375, 0.375, 0.3212], ["Ge", 0.125, 0.625, 0.3212], ["Ge", 0.375, 0.875, 0.3212], ["Ge", 0.625, 0.125, 0.3212], ["Ge", 0.875, 0.375, 0.3212], ["Ge", 0.625, 0.625, 0.3212], ["Ge", 0.875, 0.875, 0.3212], ["Ge", 0.0, 0.0, 0.2753], ["Ge", 0.25, 0.25, 0.2753], ["Ge", 0.0, 0.5, 0.2753], ["Ge", 0.25, 0.75, 0.2753], ["Ge", 0.5, 0.0, 0.2753], ["Ge", 0.75, 0.25, 0.2753], ["Ge", 0.5, 0.5, 0.2753], ["Ge", 0.75, 0.75, 0.2753], ["Ge", 0.125, 0.375, 0.2294], ["Ge", 0.375, 0.125, 0.2294], ["Ge", 0.125, 0.875, 0.2294], ["Ge", 0.375, 0.625, 0.2294], ["Ge", 0.625, 0.375, 0.2294], ["Ge", 0.875, 0.125, 0.2294], ["Ge", 0.625, 0.875, 0.2294], ["Ge", 0.875, 0.625, 0.2294], ["Ge", 0.0, 0.25, 0.1835], ["Ge", 0.25, 0.0, 0.1835], ["Ge", 0.0, 0.75, 0.1835], ["Ge", 0.25, 0.5, 0.1835], ["Ge", 0.5, 0.25, 0.1835], ["Ge", 0.75, 0.0, 0.1835], ["Ge", 0.5, 0.75, 0.1835], ["Ge", 0.75, 0.5, 0.1835], ["Ge", 0.125, 0.125, 0.1376], ["Ge", 0.375, 0.375, 0.1376], ["Ge", 0.125, 0.625, 0.1376], ["Ge", 0.375, 0.875, 0.1376], ["Ge", 0.625, 0.125, 0.1376], ["Ge", 0.875, 0.375, 0.1376], ["Ge", 0.625, 0.625, 0.1376], ["Ge", 0.875, 0.875, 0.1376], ["Ge", 0.008, 0.9978, 0.0901], ["Ge", 0.2543, 0.2444, 0.0896], ["Ge", 0.0084, 0.4952, 0.0921], ["Ge", 0.2595, 0.7451, 0.0896], ["Ge", 0.5052, 0.9974, 0.0876], ["Ge", 0.7536, 0.247, 0.0923], ["Ge", 0.5027, 0.5037, 0.09], ["Ge", 0.749, 0.7488, 0.09], ["Ge", 0.1327, 0.3725, 0.0443], ["Ge", 0.3884, 0.132, 0.0401], ["Ge", 0.1484, 0.8829, 0.0435], ["Ge", 0.3733, 0.6142, 0.0401], ["Ge", 0.6425, 0.3837, 0.0479], ["Ge", 0.8806, 0.1266, 0.0467], ["Ge", 0.6242, 0.8643, 0.0389], ["Ge", 0.8851, 0.6222, 0.0485], ["Ge", 0.9843, 0.2679, 0.9999], ["Ge", 0.2885, 0.9901, 0.9903], ["Ge", 0.0061, 0.7568, 0.0061], ["Ge", 0.2725, 0.4538, 0.9893], ["Ge", 0.5139, 0.2787, 0.9998], ["Ge", 0.782, 0.9784, 0.0015], ["Ge", 0.4815, 0.7543, 0.9881], ["Ge", 0.786, 0.4851, 0.0001], ["O", 0.3998, 0.8282, 0.6967], ["Hf", 0.2373, 0.9507, 0.8779], ["O", 0.2696, 0.0606, 0.631], ["O", 0.7471, 0.5565, 0.7136], ["O", 0.8009, 0.5769, 0.8493], ["O", 0.6527, 0.8186, 0.6973], ["O", 0.6614, 0.9375, 0.5579], ["La", 0.4647, 0.3622, 0.9035], ["O", 0.0981, 0.6597, 0.4787], ["O", 0.566, 0.2358, 0.8485], ["O", 0.441, 0.9615, 0.7633], ["O", 0.4676, 0.4246, 0.6453], ["O", 0.4067, 0.1838, 0.7872], ["O", 0.1818, 0.3055, 0.7087], ["O", 0.4201, 0.7061, 0.8038], ["O", 0.2418, 0.3347, 0.9517], ["La", 0.7501, 0.1598, 0.8933], ["Hf", 0.8997, 0.5535, 0.5667], ["O", 0.8826, 0.3751, 0.9795], ["Hf", 0.6908, 0.6361, 0.8995], ["O", 0.6496, 0.9332, 0.7783], ["Hf", 0.3485, 0.5753, 0.7635], ["Hf", 0.3671, 0.8117, 0.5748], ["O", 0.3012, 0.7806, 0.8898], ["O", 0.8821, 0.6069, 0.6316], ["O", 0.7195, 0.7863, 0.6115], ["O", 0.6396, 0.6513, 0.4772], ["Hf", 0.5868, 0.1966, 0.7032], ["O", 0.6579, 0.0033, 0.8549], ["Hf", 0.1156, 0.2978, 0.5742], ["O", 0.8108, 0.1991, 0.5128], ["O", 0.0657, 0.6507, 0.5803], ["O", 0.2334, 0.3368, 0.618], ["O", 0.504, 0.6172, 0.7316], ["Hf", 0.5391, 0.059, 0.811], ["Hf", 0.7826, 0.5686, 0.779], ["O", 0.3834, 0.8736, 0.9732], ["O", 0.2014, 0.3046, 0.5175], ["Hf", 0.584, 0.4805, 0.6936], ["O", 0.4139, 0.1883, 0.6806], ["O", 0.1397, 0.1596, 0.7871], ["O", 0.752, 0.851, 0.4907], ["Hf", 0.4429, 0.6825, 0.8673], ["O", 0.2464, 0.0455, 0.9375], ["O", 0.5155, 0.7322, 0.5527], ["O", 0.1815, 0.5064, 0.7875], ["Hf", 0.7347, 0.8541, 0.8313], ["O", 0.2151, 0.5772, 0.9608], ["O", 0.4856, 0.3547, 0.728], ["Hf", 0.1147, 0.9997, 0.6184], ["O", 0.7428, 0.557, 0.9525], ["O", 0.0231, 0.7234, 0.9502], ["O", 0.6825, 0.4048, 0.7769], ["O", 0.9887, 0.8785, 0.5935], ["Hf", 0.5327, 0.8039, 0.7457], ["O", 0.9485, 0.2873, 0.7212], ["Hf", 0.3813, 0.0065, 0.6743], ["O", 0.3398, 0.686, 0.6165], ["O", 0.9025, 0.8791, 0.8052], ["Hf", 0.013, 0.7338, 0.6389], ["O", 0.0761, 0.5819, 0.8644], ["La", 0.8215, 0.9438, 0.7282], ["La", 0.8642, 0.2254, 0.6483], ["Hf", 0.1602, 0.2248, 0.9108], ["O", 0.0771, 0.3498, 0.8721], ["O", 0.7705, 0.0619, 0.6195], ["O", 0.7729, 0.1446, 0.7114], ["Hf", 0.2206, 0.4386, 0.8454], ["O", 0.568, 0.0357, 0.6754], ["O", 0.379, 0.0081, 0.8442], ["Hf", 0.518, 0.3256, 0.7936], ["O", 0.307, 0.5558, 0.8807], ["O", 0.626, 0.1825, 0.768], ["O", 0.0007, 0.9244, 0.5017], ["O", 0.7839, 0.0078, 0.9458], ["Hf", 0.6377, 0.9405, 0.6217], ["O", 0.3943, 0.4465, 0.8093], ["Hf", 0.0931, 0.1535, 0.7221], ["O", 0.6128, 0.5944, 0.6456], ["La", 0.5095, 0.5357, 0.5834], ["O", 0.433, 0.4126, 0.9812], ["O", 0.107, 0.6195, 0.6731], ["O", 0.1263, 0.0911, 0.8687], ["O", 0.0481, 0.1373, 0.5811], ["O", 0.809, 0.7834, 0.8922], ["O", 0.0851, 0.8419, 0.8876], ["Hf", 0.7516, 0.6875, 0.6665], ["O", 0.8655, 0.1648, 0.8112], ["Hf", 0.1633, 0.6713, 0.9107], ["O", 0.169, 0.9306, 0.8124], ["O", 0.6128, 0.1232, 0.4689], ["Hf", 0.2855, 0.0533, 0.7837], ["O", 0.7207, 0.5722, 0.5615], ["O", 0.6975, 0.722, 0.7831], ["O", 0.2442, 0.046, 0.72], ["Hf", 0.9243, 0.8855, 0.9186], ["O", 0.0207, 0.0899, 0.6662], ["O", 0.5307, 0.7043, 0.9371], ["La", 0.0763, 0.7386, 0.8004], ["O", 0.8162, 0.3444, 0.8852], ["O", 0.4558, 0.9232, 0.6136], ["O", 0.9045, 0.4114, 0.7948], ["Hf", 0.0717, 0.7905, 0.5409], ["Hf", 0.2667, 0.7071, 0.6791], ["O", 0.9469, 0.4835, 0.5079], ["O", 0.5546, 0.5384, 0.877], ["Hf", 0.811, 0.2657, 0.7648], ["Hf", 0.3272, 0.3453, 0.6726], ["O", 0.6013, 0.7618, 0.861], ["O", 0.9441, 0.6274, 0.7647], ["O", 0.2015, 0.8923, 0.5717], ["O", 0.1134, 0.1214, 0.4734], ["O", 0.2965, 0.2924, 0.8695], ["La", 0.8445, 0.0217, 0.5455], ["O", 0.2653, 0.7699, 0.5134], ["O", 0.6768, 0.327, 0.6752], ["O", 0.0247, 0.1978, 0.9515], ["O", 0.9079, 0.0127, 0.8756], ["O", 0.8937, 0.7986, 0.6814], ["Hf", 0.7002, 0.7505, 0.5446], ["Hf", 0.0033, 0.0466, 0.8185], ["O", 0.9733, 0.3882, 0.5903], ["O", 0.5736, 0.2353, 0.9493], ["O", 0.2999, 0.5174, 0.7021], ["O", 0.9054, 0.8751, 0.9884], ["O", 0.9877, 0.0321, 0.7521], ["O", 0.4853, 0.4753, 0.5122], ["La", 0.066, 0.4758, 0.7252], ["Hf", 0.9244, 0.4427, 0.8574], ["O", 0.1588, 0.8392, 0.6573], ["O", 0.8855, 0.7212, 0.54], ["O", 0.2308, 0.7045, 0.746]]}, "structure_after_r2scan_melt": {"lattice_angstrom": [[11.361, 0.0, 0.0], [0.0, 11.361, 0.0], [0.0, 0.0, 30.951]], "sites_fractional": [["Ge", 0.0159, 0.0311, 0.4571], ["Ge", 0.246, 0.225, 0.4606], ["Ge", 0.0167, 0.5331, 0.46], ["Ge", 0.2442, 0.7304, 0.4535], ["Ge", 0.5301, 0.0042, 0.4716], ["Ge", 0.7468, 0.2275, 0.4604], ["Ge", 0.5276, 0.5225, 0.4586], ["Ge", 0.7443, 0.7445, 0.4717], ["Ge", 0.1278, 0.376, 0.4179], ["Ge", 0.3943, 0.1128, 0.4164], ["Ge", 0.1259, 0.8792, 0.4143], ["Ge", 0.3811, 0.6197, 0.41], ["Ge", 0.6325, 0.371, 0.4167], ["Ge", 0.8773, 0.1308, 0.4098], ["Ge", 0.627, 0.87, 0.4166], ["Ge", 0.8674, 0.637, 0.4153], ["Ge", 0.0037, 0.2554, 0.3675], ["Ge", 0.2562, 0.0014, 0.3691], ["Ge", 0.997, 0.7527, 0.3681], ["Ge", 0.2496, 0.4954, 0.3674], ["Ge", 0.4976, 0.2513, 0.3691], ["Ge", 0.7462, 0.9968, 0.3681], ["Ge", 0.5024, 0.7551, 0.3675], ["Ge", 0.7561, 0.5021, 0.3698], ["Ge", 0.125, 0.125, 0.3212], ["Ge", 0.375, 0.375, 0.3212], ["Ge", 0.125, 0.625, 0.3212], ["Ge", 0.375, 0.875, 0.3212], ["Ge", 0.625, 0.125, 0.3212], ["Ge", 0.875, 0.375, 0.3212], ["Ge", 0.625, 0.625, 0.3212], ["Ge", 0.875, 0.875, 0.3212], ["Ge", 0.0, 0.0, 0.2753], ["Ge", 0.25, 0.25, 0.2753], ["Ge", 0.0, 0.5, 0.2753], ["Ge", 0.25, 0.75, 0.2753], ["Ge", 0.5, 0.0, 0.2753], ["Ge", 0.75, 0.25, 0.2753], ["Ge", 0.5, 0.5, 0.2753], ["Ge", 0.75, 0.75, 0.2753], ["Ge", 0.125, 0.375, 0.2294], ["Ge", 0.375, 0.125, 0.2294], ["Ge", 0.125, 0.875, 0.2294], ["Ge", 0.375, 0.625, 0.2294], ["Ge", 0.625, 0.375, 0.2294], ["Ge", 0.875, 0.125, 0.2294], ["Ge", 0.625, 0.875, 0.2294], ["Ge", 0.875, 0.625, 0.2294], ["Ge", 0.0, 0.25, 0.1835], ["Ge", 0.25, 0.0, 0.1835], ["Ge", 0.0, 0.75, 0.1835], ["Ge", 0.25, 0.5, 0.1835], ["Ge", 0.5, 0.25, 0.1835], ["Ge", 0.75, 0.0, 0.1835], ["Ge", 0.5, 0.75, 0.1835], ["Ge", 0.75, 0.5, 0.1835], ["Ge", 0.125, 0.125, 0.1376], ["Ge", 0.375, 0.375, 0.1376], ["Ge", 0.125, 0.625, 0.1376], ["Ge", 0.375, 0.875, 0.1376], ["Ge", 0.625, 0.125, 0.1376], ["Ge", 0.875, 0.375, 0.1376], ["Ge", 0.625, 0.625, 0.1376], ["Ge", 0.875, 0.875, 0.1376], ["Ge", 0.9857, 0.0186, 0.0934], ["Ge", 0.2506, 0.2432, 0.0906], ["Ge", 0.9954, 0.5014, 0.0918], ["Ge", 0.2601, 0.736, 0.0896], ["Ge", 0.4954, 0.0011, 0.0888], ["Ge", 0.7437, 0.2522, 0.0917], ["Ge", 0.5017, 0.5028, 0.0864], ["Ge", 0.7447, 0.7503, 0.0917], ["Ge", 0.1185, 0.3725, 0.0483], ["Ge", 0.3743, 0.1255, 0.0405], ["Ge", 0.1541, 0.8354, 0.0318], ["Ge", 0.3839, 0.6215, 0.0346], ["Ge", 0.6236, 0.3702, 0.0434], ["Ge", 0.8621, 0.1314, 0.0439], ["Ge", 0.6207, 0.8741, 0.0454], ["Ge", 0.8662, 0.6224, 0.0468], ["Ge", 0.9776, 0.27, 0.001], ["Ge", 0.2778, 0.97, 0.9902], ["Ge", 0.9774, 0.7464, 0.9966], ["Ge", 0.2528, 0.4733, 0.9995], ["Ge", 0.4736, 0.2954, 0.9896], ["Ge", 0.765, 0.9761, 0.998], ["Ge", 0.4998, 0.777, 0.9865], ["Ge", 0.7658, 0.4791, 0.9986], ["O", 0.3645, 0.5491, 0.7998], ["Hf", 0.1658, 0.945, 0.8807], ["O", 0.6946, 0.4683, 0.5563], ["O", 0.7318, 0.3769, 0.7769], ["O", 0.4251, 0.5277, 0.8823], ["O", 0.3863, 0.2838, 0.5957], ["O", 0.5238, 0.4839, 0.6777], ["La", 0.4313, 0.3553, 0.8185], ["O", 0.1223, 0.644, 0.4723], ["O", 0.6453, 0.8819, 0.7769], ["O", 0.0427, 0.3731, 0.8941], ["O", 0.9689, 0.4749, 0.7853], ["O", 0.215, 0.8965, 0.6807], ["O", 0.2755, 0.2663, 0.8504], ["O", 0.1829, 0.0067, 0.9465], ["O", 0.5715, 0.0119, 0.8738], ["La", 0.7892, 0.7108, 0.9162], ["Hf", 0.8513, 0.4013, 0.5534], ["O", 0.888, 0.3921, 0.9828], ["Hf", 0.5792, 0.4715, 0.9059], ["O", 0.1912, 0.3809, 0.77], ["Hf", 0.6309, 0.1441, 0.912], ["Hf", 0.3799, 0.8538, 0.5475], ["O", 0.018, 0.2116, 0.7921], ["O", 0.1917, 0.1687, 0.7407], ["O", 0.2583, 0.7333, 0.7951], ["O", 0.4347, 0.694, 0.6834], ["Hf", 0.6359, 0.4044, 0.7217], ["O", 0.0949, 0.1229, 0.8724], ["Hf", 0.2235, 0.2669, 0.6289], ["O", 0.9513, 0.4769, 0.5075], ["O", 0.1932, 0.5832, 0.6395], ["O", 0.9121, 0.9038, 0.7749], ["O", 0.4364, 0.5109, 0.5917], ["Hf", 0.3339, 0.6557, 0.8527], ["Hf", 0.6469, 0.7269, 0.8081], ["O", 0.9813, 0.6636, 0.9479], ["O", 0.3528, 0.78, 0.4885], ["Hf", 0.9063, 0.5843, 0.7352], ["O", 0.052, 0.6713, 0.7556], ["O", 0.7019, 0.3099, 0.6743], ["O", 0.0042, 0.9903, 0.7012], ["Hf", 0.4506, 0.8965, 0.8928], ["O", 0.4053, 0.8982, 0.9649], ["O", 0.9334, 0.6667, 0.6791], ["O", 0.2883, 0.123, 0.6653], ["Hf", 0.397, 0.6987, 0.7521], ["O", 0.1923, 0.5169, 0.9497], ["O", 0.7351, 0.5513, 0.7066], ["Hf", 0.396, 0.1309, 0.5591], ["O", 0.7151, 0.537, 0.9479], ["O", 0.8631, 0.8551, 0.9795], ["O", 0.5802, 0.314, 0.8796], ["O", 0.1332, 0.1243, 0.4792], ["Hf", 0.3455, 0.5348, 0.6693], ["O", 0.3024, 0.3545, 0.6782], ["Hf", 0.1166, 0.0306, 0.6573], ["O", 0.1747, 0.3824, 0.5856], ["O", 0.9099, 0.5753, 0.8742], ["Hf", 0.3182, 0.4261, 0.5507], ["O", 0.6872, 0.0126, 0.9523], ["La", 0.7992, 0.9638, 0.7097], ["La", 0.4125, 0.911, 0.6634], ["Hf", 0.5261, 0.0143, 0.7675], ["O", 0.167, 0.5776, 0.8519], ["O", 0.4412, 0.987, 0.5912], ["O", 0.3346, 0.0254, 0.8835], ["Hf", 0.1656, 0.5526, 0.7829], ["O", 0.8158, 0.0924, 0.6467], ["O", 0.7543, 0.8091, 0.8543], ["Hf", 0.8724, 0.9269, 0.8344], ["O", 0.6693, 0.5674, 0.8563], ["O", 0.5725, 0.1752, 0.5621], ["O", 0.9683, 0.0055, 0.5112], ["O", 0.513, 0.4273, 0.9631], ["Hf", 0.6192, 0.6627, 0.6757], ["O", 0.8481, 0.3236, 0.8448], ["Hf", 0.8219, 0.2178, 0.7887], ["O", 0.1795, 0.8394, 0.5466], ["La", 0.5873, 0.3477, 0.61], ["O", 0.4907, 0.1837, 0.9497], ["O", 0.5599, 0.6426, 0.7588], ["O", 0.921, 0.4184, 0.6152], ["O", 0.8152, 0.2596, 0.5108], ["O", 0.8491, 0.0989, 0.8417], ["O", 0.001, 0.8809, 0.8727], ["Hf", 0.1819, 0.687, 0.5817], ["O", 0.795, 0.6388, 0.7863], ["Hf", 0.0656, 0.5383, 0.9039], ["O", 0.0595, 0.2237, 0.6616], ["O", 0.6685, 0.0988, 0.4784], ["Hf", 0.0602, 0.2992, 0.7348], ["O", 0.3326, 0.7718, 0.6023], ["O", 0.2727, 0.5827, 0.7251], ["O", 0.3074, 0.0135, 0.522], ["Hf", 0.1861, 0.1561, 0.8093], ["O", 0.5326, 0.7686, 0.5459], ["O", 0.07, 0.9606, 0.0501], ["La", 0.1183, 0.8668, 0.7507], ["O", 0.484, 0.7683, 0.843], ["O", 0.3886, 0.1353, 0.7849], ["O", 0.8874, 0.2329, 0.7247], ["Hf", 0.1287, 0.0048, 0.5453], ["Hf", 0.8661, 0.2513, 0.6556], ["O", 0.3162, 0.2733, 0.5098], ["O", 0.1775, 0.9807, 0.8148], ["Hf", 0.013, 0.5541, 0.6416], ["Hf", 0.3603, 0.2044, 0.7203], ["O", 0.2819, 0.8029, 0.8865], ["O", 0.4188, 0.8745, 0.7474], ["O", 0.4652, 0.4859, 0.51], ["O", 0.216, 0.1283, 0.5848], ["O", 0.4908, 0.0798, 0.7095], ["La", 0.7513, 0.0891, 0.5579], ["O", 0.6368, 0.6316, 0.6142], ["O", 0.7892, 0.2613, 0.5925], ["O", 0.7908, 0.2089, 0.9211], ["O", 0.5601, 0.7586, 0.9341], ["O", 0.4829, 0.3283, 0.7434], ["Hf", 0.5659, 0.6048, 0.5566], ["Hf", 0.9398, 0.2259, 0.8884], ["O", 0.0142, 0.6515, 0.5896], ["O", 0.3132, 0.3267, 0.9855], ["O", 0.6528, 0.8306, 0.6814], ["O", 0.0323, 0.2123, 0.9531], ["O", 0.0019, 0.4505, 0.7011], ["O", 0.6322, 0.6238, 0.4827], ["La", 0.2341, 0.2162, 0.9206], ["Hf", 0.8253, 0.4939, 0.827], ["O", 0.2469, 0.5773, 0.5408], ["O", 0.0437, 0.9847, 0.6012], ["O", 0.6901, 0.1125, 0.7691]]}, "structure_after_r2scan": {"lattice_angstrom": [[11.361, 0.0, 0.0], [0.0, 11.361, 0.0], [0.0, 0.0, 30.951]], "sites_fractional": [["Ge", 0.0124, 0.0392, 0.461], ["Ge", 0.2456, 0.2335, 0.4635], ["Ge", 0.0123, 0.539, 0.4619], ["Ge", 0.2387, 0.7408, 0.4559], ["Ge", 0.5335, 0.0066, 0.4727], ["Ge", 0.7424, 0.2352, 0.4606], ["Ge", 0.5171, 0.5325, 0.4633], ["Ge", 0.7363, 0.7498, 0.476], ["Ge", 0.1274, 0.3817, 0.4179], ["Ge", 0.3913, 0.1153, 0.4174], ["Ge", 0.1224, 0.8865, 0.4163], ["Ge", 0.3746, 0.6262, 0.412], ["Ge", 0.6232, 0.3804, 0.4187], ["Ge", 0.8751, 0.1339, 0.4111], ["Ge", 0.629, 0.8711, 0.4148], ["Ge", 0.8603, 0.643, 0.415], ["Ge", 0.0062, 0.2577, 0.3684], ["Ge", 0.2538, 0.0039, 0.3696], ["Ge", 0.999, 0.7552, 0.3696], ["Ge", 0.2514, 0.4971, 0.3681], ["Ge", 0.5, 0.2522, 0.3702], ["Ge", 0.7498, 0.9974, 0.3685], ["Ge", 0.5024, 0.7531, 0.368], ["Ge", 0.7519, 0.5013, 0.3699], ["Ge", 0.125, 0.125, 0.3212], ["Ge", 0.375, 0.375, 0.3212], ["Ge", 0.125, 0.625, 0.3212], ["Ge", 0.375, 0.875, 0.3212], ["Ge", 0.625, 0.125, 0.3212], ["Ge", 0.875, 0.375, 0.3212], ["Ge", 0.625, 0.625, 0.3212], ["Ge", 0.875, 0.875, 0.3212], ["Ge", 0.0, 0.0, 0.2753], ["Ge", 0.25, 0.25, 0.2753], ["Ge", 0.0, 0.5, 0.2753], ["Ge", 0.25, 0.75, 0.2753], ["Ge", 0.5, 0.0, 0.2753], ["Ge", 0.75, 0.25, 0.2753], ["Ge", 0.5, 0.5, 0.2753], ["Ge", 0.75, 0.75, 0.2753], ["Ge", 0.125, 0.375, 0.2294], ["Ge", 0.375, 0.125, 0.2294], ["Ge", 0.125, 0.875, 0.2294], ["Ge", 0.375, 0.625, 0.2294], ["Ge", 0.625, 0.375, 0.2294], ["Ge", 0.875, 0.125, 0.2294], ["Ge", 0.625, 0.875, 0.2294], ["Ge", 0.875, 0.625, 0.2294], ["Ge", 0.0, 0.25, 0.1835], ["Ge", 0.25, 0.0, 0.1835], ["Ge", 0.0, 0.75, 0.1835], ["Ge", 0.25, 0.5, 0.1835], ["Ge", 0.5, 0.25, 0.1835], ["Ge", 0.75, 0.0, 0.1835], ["Ge", 0.5, 0.75, 0.1835], ["Ge", 0.75, 0.5, 0.1835], ["Ge", 0.125, 0.125, 0.1376], ["Ge", 0.375, 0.375, 0.1376], ["Ge", 0.125, 0.625, 0.1376], ["Ge", 0.375, 0.875, 0.1376], ["Ge", 0.625, 0.125, 0.1376], ["Ge", 0.875, 0.375, 0.1376], ["Ge", 0.625, 0.625, 0.1376], ["Ge", 0.875, 0.875, 0.1376], ["Ge", 0.9866, 0.0172, 0.0918], ["Ge", 0.2515, 0.2436, 0.0906], ["Ge", 0.9988, 0.5004, 0.0924], ["Ge", 0.2593, 0.7387, 0.0881], ["Ge", 0.4985, 0.0007, 0.0897], ["Ge", 0.7454, 0.2494, 0.0914], ["Ge", 0.5023, 0.5032, 0.0883], ["Ge", 0.7479, 0.7484, 0.0917], ["Ge", 0.1192, 0.3704, 0.0482], ["Ge", 0.3818, 0.1286, 0.0409], ["Ge", 0.159, 0.8422, 0.0291], ["Ge", 0.3845, 0.6232, 0.0342], ["Ge", 0.6241, 0.3701, 0.0448], ["Ge", 0.8636, 0.1287, 0.0419], ["Ge", 0.6275, 0.8736, 0.0446], ["Ge", 0.8719, 0.6227, 0.0467], ["Ge", 0.9772, 0.2713, 0.9997], ["Ge", 0.2868, 0.9787, 0.9888], ["Ge", 0.9855, 0.7433, 0.9956], ["Ge", 0.2541, 0.47, 0.9987], ["Ge", 0.479, 0.2887, 0.9925], ["Ge", 0.7716, 0.9689, 0.9971], ["Ge", 0.5041, 0.781, 0.9865], ["Ge", 0.7698, 0.4783, 0.0005], ["O", 0.379, 0.5551, 0.8002], ["Hf", 0.1813, 0.9537, 0.8792], ["O", 0.6935, 0.486, 0.5585], ["O", 0.6918, 0.3794, 0.7847], ["O", 0.4331, 0.53, 0.8839], ["O", 0.3789, 0.3044, 0.5973], ["O", 0.5231, 0.4928, 0.6792], ["La", 0.4501, 0.3564, 0.819], ["O", 0.1164, 0.6505, 0.4738], ["O", 0.652, 0.8974, 0.7796], ["O", 0.0533, 0.3709, 0.8905], ["O", 0.9184, 0.4318, 0.7743], ["O", 0.2177, 0.9106, 0.6897], ["O", 0.2827, 0.2754, 0.8482], ["O", 0.2018, 0.0227, 0.9438], ["O", 0.5815, 0.0213, 0.873], ["La", 0.7957, 0.7091, 0.9157], ["Hf", 0.8457, 0.4101, 0.5543], ["O", 0.8942, 0.3969, 0.9826], ["Hf", 0.5816, 0.4736, 0.9092], ["O", 0.1729, 0.393, 0.7744], ["Hf", 0.6415, 0.1484, 0.9121], ["Hf", 0.379, 0.8732, 0.5474], ["O", 0.0109, 0.2171, 0.7944], ["O", 0.1863, 0.1837, 0.7408], ["O", 0.267, 0.7402, 0.7952], ["O", 0.4406, 0.7073, 0.684], ["Hf", 0.63, 0.4074, 0.7227], ["O", 0.1009, 0.1317, 0.8724], ["Hf", 0.2104, 0.2805, 0.6302], ["O", 0.95, 0.4851, 0.5098], ["O", 0.197, 0.6099, 0.6397], ["O", 0.9148, 0.9076, 0.7784], ["O", 0.429, 0.5312, 0.5978], ["Hf", 0.3483, 0.6619, 0.8542], ["Hf", 0.6566, 0.7437, 0.8077], ["O", 0.9945, 0.6638, 0.9461], ["O", 0.3523, 0.792, 0.4887], ["Hf", 0.9081, 0.5797, 0.7343], ["O", 0.0521, 0.6551, 0.7634], ["O", 0.6942, 0.3132, 0.6749], ["O", 0.997, 0.9843, 0.7046], ["Hf", 0.4631, 0.9029, 0.8922], ["O", 0.4146, 0.9037, 0.9633], ["O", 0.939, 0.6659, 0.6794], ["O", 0.285, 0.1321, 0.6642], ["Hf", 0.4046, 0.7127, 0.7521], ["O", 0.1943, 0.4981, 0.9473], ["O", 0.7378, 0.5487, 0.7085], ["Hf", 0.3889, 0.1521, 0.5608], ["O", 0.7212, 0.5366, 0.9498], ["O", 0.8694, 0.8485, 0.9778], ["O", 0.5851, 0.3174, 0.8809], ["O", 0.1254, 0.1408, 0.4824], ["Hf", 0.3472, 0.5463, 0.6676], ["O", 0.2982, 0.3699, 0.6789], ["Hf", 0.1154, 0.0362, 0.6644], ["O", 0.1711, 0.4134, 0.5924], ["O", 0.9165, 0.5754, 0.871], ["Hf", 0.3142, 0.4457, 0.5543], ["O", 0.7003, 0.0063, 0.9496], ["La", 0.7954, 0.9797, 0.7139], ["La", 0.4087, 0.9208, 0.6637], ["Hf", 0.525, 0.0302, 0.768], ["O", 0.1808, 0.5805, 0.8526], ["O", 0.4373, 0.0061, 0.5917], ["O", 0.347, 0.0237, 0.8776], ["Hf", 0.1912, 0.5623, 0.7831], ["O", 0.8179, 0.0971, 0.6448], ["O", 0.7609, 0.8196, 0.8555], ["Hf", 0.879, 0.9387, 0.8375], ["O", 0.6743, 0.5752, 0.8595], ["O", 0.5642, 0.1965, 0.5627], ["O", 0.967, 0.0143, 0.5156], ["O", 0.515, 0.4243, 0.9647], ["Hf", 0.6242, 0.6725, 0.6813], ["O", 0.8415, 0.3337, 0.8478], ["Hf", 0.8183, 0.2364, 0.7903], ["O", 0.178, 0.8538, 0.5416], ["La", 0.5827, 0.363, 0.6117], ["O", 0.5086, 0.1828, 0.9518], ["O", 0.571, 0.6626, 0.7566], ["O", 0.919, 0.4226, 0.6147], ["O", 0.8083, 0.2695, 0.5114], ["O", 0.8472, 0.111, 0.8434], ["O", 0.012, 0.8886, 0.8728], ["Hf", 0.1752, 0.7101, 0.5808], ["O", 0.8011, 0.6442, 0.7861], ["Hf", 0.0713, 0.5384, 0.9012], ["O", 0.0547, 0.2257, 0.662], ["O", 0.6628, 0.1074, 0.4802], ["Hf", 0.0474, 0.3107, 0.7377], ["O", 0.3248, 0.798, 0.6026], ["O", 0.2819, 0.5946, 0.7254], ["O", 0.3046, 0.0324, 0.5231], ["Hf", 0.1834, 0.1689, 0.8099], ["O", 0.532, 0.7851, 0.5501], ["O", 0.0682, 0.9608, 0.0474], ["La", 0.1112, 0.8641, 0.7556], ["O", 0.4951, 0.7743, 0.8427], ["O", 0.3882, 0.1463, 0.7831], ["O", 0.878, 0.236, 0.7243], ["Hf", 0.1282, 0.0201, 0.5484], ["Hf", 0.862, 0.2579, 0.6556], ["O", 0.3109, 0.2918, 0.5118], ["O", 0.179, 0.9922, 0.8129], ["Hf", 0.02, 0.5575, 0.6401], ["Hf", 0.3572, 0.2128, 0.7194], ["O", 0.2901, 0.8047, 0.8885], ["O", 0.4277, 0.8877, 0.7477], ["O", 0.465, 0.4975, 0.5161], ["O", 0.2061, 0.158, 0.5818], ["O", 0.4906, 0.0905, 0.7089], ["La", 0.7383, 0.1024, 0.5609], ["O", 0.6345, 0.6439, 0.619], ["O", 0.7781, 0.2731, 0.5935], ["O", 0.7978, 0.2156, 0.9242], ["O", 0.5648, 0.7585, 0.9345], ["O", 0.4734, 0.3369, 0.7421], ["Hf", 0.5619, 0.6211, 0.5619], ["Hf", 0.9395, 0.229, 0.8881], ["O", 0.012, 0.6597, 0.5892], ["O", 0.3204, 0.3268, 0.9861], ["O", 0.6664, 0.8384, 0.685], ["O", 0.0317, 0.2138, 0.9512], ["O", 0.0109, 0.4516, 0.6981], ["O", 0.6245, 0.6334, 0.4863], ["La", 0.227, 0.2432, 0.9194], ["Hf", 0.8123, 0.4986, 0.8267], ["O", 0.2464, 0.5982, 0.5417], ["O", 0.0715, 0.9794, 0.6072], ["O", 0.687, 0.1265, 0.769]]}, "definitions": "The barrier for holes is the channel's valence edge less the insulator's, and that for electrons is the insulator's conduction edge less the channel's. By our own rule, the glass's valence edge passes over one filled level for every 20 anions, which in oxides usually puts it 0.2 to 0.7 eV under the highest, and with nitrogen can put it further. Its conduction edge passes over up to as many empty levels that are spread over fewer than ten atoms.", "run_times": ["r²SCAN and HSE06 on the channel's crystal in our DFT code (8 atoms): 44 s on 16 vCPUs (Intel Xeon).", "melt, quench and vibrations of the glass with PET-MAD, 6 runs (87 atoms): 775 to 842 s each on 4 vCPUs (Intel Xeon).", "r²SCAN relaxation of the glass in our DFT code, 6 runs (87 atoms): 113 to 552 s each on 16 vCPUs (AMD EPYC, Intel Xeon).", "levels of the glass in our DFT code, once with HSE06 and twice with dielectric-dependent PBE0, 6 runs (87 atoms): 281 to 565 s each on 16 vCPUs (AMD EPYC).", "melt and quench of the insulator on the channel with PET-MAD, 4 runs (220 atoms): 642 to 1,091 s each on 16 vCPUs (AMD EPYC, Intel Xeon).", "r²SCAN dynamics of the stack in our DFT code, 156 runs (220 atoms): 863 to 4,769 s each on 16 vCPUs (AMD EPYC, Intel Xeon).", "r²SCAN relaxation of the stack in our DFT code, 8 runs (220 atoms): 276 to 590 s each on 16 vCPUs (AMD EPYC, Intel Xeon)."]}